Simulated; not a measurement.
{"formula": "PtO2", "space_group": "P6_3mc", "property": "point defect", "of": {"defect": "interstitial Li"}, "method": {"name": "r²SCAN+rVV10 supercell at one k-point, searched from several starting structures in PBEsol, corrected for its size, and set against HSE06's band edges", "program": "VASP 6.6.1, with our DFT code for the band edges and the permittivity, and pydefect 0.10.1 for the correction"}, "notes": ["Charges from +1 to −1 were calculated, in a supercell of 72 atoms whose images lie 10.3 Å apart. There, at one mean-value k-point, away from Γ, VASP relaxed nine defect structures with PBEsol, and then, with r²SCAN+rVV10, the best at each charge that the defect held. A relaxation stops, often at its first step in the second functional, once it is predicted to gain under 4 meV more in the first or 8 meV in the second, and that gain is counted. One that runs out of steps may have up to 50 meV left. The size correction (after Kumagai and Oba) uses a static permittivity of 3.7 to 12.9 by axis.", "Only its likeliest places were calculated, so a lower one may have been missed. Only the nearest neighbours are listed, so longer bonds may be left out. In such a compound of Pt, HSE06's gap may be too wide as well as too narrow, and the levels' depths err with it. The edges' error also passes into the formation energies of charged states, and of those with a shallow or localised carrier.", "The remaining notes are on the crystal's structure and ground state.", "In our tests on compounds of Rh, Ir, Pd, Pt or Au with oxygen or a halogen, the gap in r²SCAN+rVV10 was typically 30 to 50% narrower than HSE06's, which may itself be too wide."], "values": {"host_band_gap_eV": 3.04, "stable_charges": [1, 0], "further_charges_may_be_stable": true, "transition_levels": [{"charges": "+1/0", "above_valence_band_eV": 2.6, "below_conduction_band_eV": 0.45, "kind": "electron localised at the defect"}], "formation_energy_with_fermi_level_at_valence_band_top_eV": {"+1": -0.46, "0": 2.14}, "formation_energy_with_fermi_level_in_mid_gap_eV": 1.07, "growth_for_these_energies": {"chemical_potentials_from_elements_at_0_K_eV": {"Li": -3.56}, "in_equilibrium_with": ["solid Pt₃O₄ from the Materials Project", "solid LiPt₃O₆ from Alexandria"]}, "unpaired_electrons": {"+1": 0, "0": 1}, "capture_of_a_carrier": {"charge_before": 0, "captures": "hole", "zero_phonon_line_eV": 2.6, "relaxation_energy_eV": 0.66, "mean_phonon_energy_meV": 50, "huang_rhys_factor": 13.2, "classical_barrier_to_nonradiative_capture_eV": 1.4, "emission_peak_if_radiative_eV": 1.93, "emission_width_at_300_K_eV": 0.5}}, "structure": {"cell": {"a": 3.118, "c": 8.246}, "sites": [["Pt", "2b", "1/3", "2/3", 0], ["O", "2a", 0, 0, 0.1133], ["O", "2b", "1/3", "2/3", 0.387]], "relaxed_in": "r²SCAN+rVV10", "starting_structure": "a calculated one from the Materials Project"}, "ground_state": {"method": "r²SCAN+rVV10", "program": "our DFT code", "energy_above_hull_meV_per_atom": 73, "magnetic_order": "none"}, "notes_on_the_results": {"notes": ["Aligned by the mean electrostatic potential, HSE06's valence-band top lies 0.93 eV below r²SCAN+rVV10's, and its conduction-band bottom 0.52 eV above r²SCAN+rVV10's, whose gap is 1.60 eV with the supercell's settings. These values leave out spin–orbit coupling, which widens the ground state's gap by 0.02 eV. Unless it is said below, a deep level stays put while those edges move, so its depth changes by that edge's shift.", "At the level (+1/0) the electron is localised on a single Pt (one with 6 O neighbours). Its energy is taken from the orbital that it fills, in the distorted cell with that orbital empty, since r²SCAN would spread it out, and moves with the conduction-band bottom from r²SCAN to HSE06. It isn't known whether the defect can turn negative, since no starting structure put a second electron into the first one's distortion.", "At a charge of +1, it has 6 O at 2.06 to 2.20 Å and 1 Pt at 2.38 Å. At a charge of 0 the defect has the localised electron. 48% of its orbital is on one Pt, with 31% in all on two O nearby. The Pt's 6 bonds to O, of 2.04 Å, change by between −0.01 and +0.23 Å.", "By these energies the crystal can't form from O₂ at 1000 K and 1 bar (−1.10 eV for O), so the growth that needs the least of that gas is taken, whether or not it is the best. From its element at 0 K, whatever else that would form, it costs 3.56 eV less.", "At a charge of 0 the defect can capture a hole from the valence-band top, which frees 2.60 eV. The atoms then move, by 2.1 amu^½ Å in mass-weighted distance, and give 0.66 eV to phonons, so the emission peaks at 1.93 eV. Of that relaxation, 0.10 eV is the correction for the cell's size, mostly for the ions' polarisation beyond it. The motion and its forces are only those within the cell. By the forces that set off that motion, the phonons' mean energy is 50 meV, and so the Huang–Rhys factor is 13. That makes the band 0.43 eV wide at half its height in the cold, and 0.50 eV at 300 K. The two states' parabolas cross 1.4 eV up, which is the classical barrier to capture without light. Any error in HSE06's gap passes into these energies. Stiff modes rule the phonons' mean energy, so the Huang–Rhys factor is a lower bound. In our tests in GaN, this method's emission peaks were 0.15 to 0.9 eV too low.", "With the Fermi level less than 0.46 eV above the valence-band top its energy is below zero, so it would form until it had pushed the Fermi level back.", "The remaining notes are on the crystal's structure and ground state.", "The crystal lies 73 meV per atom above another structure of this formula, a measured one (COD 1530633) in space group Pnnm."], "on_the_method": {"known_error": "This sort of defect wasn't checked systematically, but donors' levels deeper than 0.1 eV were 0.4 eV from measured ones on average, and anion vacancies' 0.6 eV; formation energies were 0.5 eV off for Schottky and Frenkel pairs, nearly all in halides, and a like calculation of neutral oxygen vacancies was 0.8 eV off."}}, "run_times": {"this_property": ["Our DFT code, r²SCAN single point, 2 runs (6 atoms): 5 s (192 k-points) and 7 s (720 k-points) on 4 vCPUs (AMD EPYC).", "Our DFT code, r²SCAN single point with band energies, 3 runs (6 atoms, 192 k-points): from 6 s (bands at 30 k-points) to 8 s (bands at 89 k-points) on 4 vCPUs (AMD EPYC), summing to 20 s.", "Our DFT code, HSE06 single point with band energies (6 atoms, 192 k-points, bands at 5 k-points): 35 s on 16 vCPUs (Intel Xeon).", "Our DFT code, r²SCAN single point with band energies (6 atoms, 324 k-points, bands at 4 k-points): 9 s on 4 vCPUs (Intel Xeon).", "Our DFT code, r²SCAN DFPT Γ-point phonons, permittivity and Born charges with their ground state (6 atoms, 324 k-points, further k-points of its own for the field's response): 71 s on 4 vCPUs (Intel Xeon).", "pydefect, finite-size charge corrections, 16 runs: 2 to 4 s each on 4 vCPUs (AMD EPYC), summing to 39 s.", "Its runs, timed or not, include those on the perfect crystal, and any on an element, but not those behind its hull of competing phases."]}}